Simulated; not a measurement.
{"formula": "AlBO3", "space_group": "Pnma", "property": "spin–orbit splittings at the band edges", "method": {"name": "r²SCAN with spin–orbit coupling", "program": "dft", "known_error": "In our tests on 11 semiconductors with no atom heavier than tellurium, r²SCAN's split-off energies were typically 5% under the measured ones (in Carrier and Wei, arXiv:cond-mat/0403409), while its gaps are usually too narrow, and its spin splittings have had only one test against measurement (Sakano et al., arXiv:1205.3005)."}, "notes": ["The bands, and so the gap, were made self-consistent with spin–orbit coupling, with no atom moved.", "The crystal has an inversion, which with time reversal keeps every level twofold, so no band's spins are split.", "Coordinates of k are in the reciprocal axes of the conventional cell.", "The remaining notes are on the crystal's structure and ground state.", "The gap in r²SCAN is typically 20 to 30% too narrow, by our tests."], "caution": "The crystal's structure or ground state is in some doubt; see the notes after the results.", "structure": {"cell": {"a": 5.346, "b": 7.161, "c": 4.266}, "sites": [["Al", "4a", 0, 0, 0], ["B", "4c", 0.1298, 0.25, 0.4984], ["O", "4c", 0.0342, 0.25, 0.2006], ["O", "8d", 0.1885, 0.0868, 0.6552]], "relaxed_in": "r²SCAN", "starting_structure": "a calculated one from the Alexandria database"}, "values": {"r²SCAN_gap_without_the_coupling_eV": 6.48, "r²SCAN_gap_with_the_coupling_eV": 6.48, "valence_top_at": "near k = (0, 0, 0.12)", "conduction_bottom_at": "near k = (0, 0, 0.42)", "valence_spin_splitting_meV": 0, "valence_spin_splitting_coefficient_α_eV_Å": 0, "conduction_spin_splitting_meV": 0, "conduction_spin_splitting_coefficient_α_eV_Å": 0}, "ground_state": {"method": "r²SCAN", "program": "dft", "energy_above_hull_meV_per_atom": 49, "magnetic_order": "none"}, "notes_on_the_results": {"notes": ["Without the coupling, neither edge is a threefold level that lies clear of the other bands, so no split-off energy is given.", "The remaining notes are on the crystal's structure and ground state.", "Another structure of this formula, a measured one (COD 9011183) in space group R-3c, lies 48 meV per atom below the crystal."]}, "run_times": {"this_property": ["r²SCAN+SOC single point with band energies (20 atoms, 72 k-points, with a search for the band edges over many further k-points): 10 s on 16 vCPUs (AMD EPYC)."]}}